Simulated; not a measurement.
{"material": "amorphous Ba₀.₆Hf₀.₄O₁.₄ on GaN", "family": "amorphous insulators on GaN and silicon carbide", "design": {"channel": "GaN", "host": "Ba", "guest": "Hf", "share": 0.4, "nitrogen": 0}, "what": "one cell of amorphous Ba₀.₆Hf₀.₄O₁.₄", "formula": "Ba24Hf16O56", "method": "Quenched from the melt with the learned potential PET-MAD, which also gave the vibrations, and relaxed with its cell in r²SCAN (our DFT code). The gap with vibrations is from one snapshot, so its difference from the gap at rest is noisy. A gap is at Γ. It passes over one filled level for every 20 anions, and up to as many empty ones that are spread over fewer than ten atoms. The optical permittivity is from r²SCAN in VASP.", "check_against_measurements": {"summary": "Barriers for holes were compared with 18 photoemission values from three groups, mostly of simple oxides on GaN. A change of insulator within one group's values was 0.63 eV off, against 1.03 eV for predicting no change, but among the metal oxides alone it was hardly better than predicting no change. Barriers for electrons failed the same check (1.6 eV off, no better than no change), and oxynitrides, the interface's own dipole and the other properties are unchecked.", "properties": {"barrier for holes": {"bar": "missed, with an error in a change of 0.63 eV, where 0.5 was allowed and predicting no change gives 1.03", "least_change_taken_as_resolved": "0.65 eV"}}, "failed": {"barrier for electrons": "an error in a change of 1.63 eV, against a bar of 0.50 and 1.60 for predicting no change"}}, "known_limit": "Against 12 measured cases on GaN and SiC, ten of this method's conduction edges were within about 0.8 eV, as often high as low. MgO's was about 3 eV too low, and that of an oxide of Al and Ti 1.5 eV too high. So a change in the barrier for electrons between insulators was no better than predicting none.", "caveats": ["By our own rule, a cell is partly crystallised if its cations' strongest Bragg peak is over half a perfect crystal's. Glassy ones have 0.15 to 0.4 of it, and some lie between.", "The hybrid's gaps of these glasses can miss those of real films by about 2 eV either way. Silica's is 9.9 eV against a measured 8.9 (Afanas'ev and Stesmans, 2000), and MgO's barriers on GaN are 2.3 eV for holes and 0.1 for electrons, against a measured 1.2 and 2.8 (Supardan and colleagues, 2019)."], "quench_ps": 14.1, "partly_crystallised": false, "density_g_cm3": 6.44, "optical_permittivity_zz": 3.479, "gap_ev": {"r2scan": 3.639, "hse06": 4.561, "dielectric_dependent_pbe0": 5.616, "dielectric_dependent_pbe0_with_vibrations": 5.478}, "cations": {"Ba": {"anions_around": 5.917, "median_bond_angstrom": 2.737}, "Hf": {"anions_around": 5.188, "median_bond_angstrom": 2.043}}, "largest_force_left_ev_angstrom": 0.036, "structure_from_learned_potential": {"lattice_angstrom": [[12.313, 0.0, 0.0], [0.0, 12.313, 0.0], [0.0, 0.0, 12.313]], "sites_fractional": [["O", 0.9283, 0.426, 0.7769], ["Ba", 0.0608, 0.0154, 0.2984], ["O", 0.8598, 0.0804, 0.864], ["Hf", 0.5649, 0.8753, 0.976], ["Ba", 0.3202, 0.0807, 0.8257], ["O", 0.4596, 0.9819, 0.4381], ["O", 0.8948, 0.6476, 0.5421], ["Hf", 0.7796, 0.7484, 0.6186], ["O", 0.9892, 0.8689, 0.4429], ["O", 0.1494, 0.7484, 0.0177], ["O", 0.2493, 0.3221, 0.2163], ["O", 0.0724, 0.9148, 0.8725], ["O", 0.9607, 0.7025, 0.2723], ["Hf", 0.5539, 0.1185, 0.0611], ["Ba", 0.7193, 0.5423, 0.4428], ["Ba", 0.8697, 0.0258, 0.525], ["O", 0.3601, 0.5138, 0.2968], ["Hf", 0.3078, 0.6347, 0.411], ["Ba", 0.237, 0.5384, 0.6784], ["Hf", 0.7037, 0.2606, 0.5265], ["O", 0.8473, 0.9456, 0.2755], ["O", 0.1508, 0.8587, 0.1924], ["Ba", 0.9111, 0.7671, 0.89], ["Ba", 0.4596, 0.347, 0.6758], ["Ba", 0.8225, 0.0016, 0.063], ["O", 0.9553, 0.3222, 0.0443], ["O", 0.4793, 0.0859, 0.2062], ["O", 0.3245, 0.1926, 0.5827], ["O", 0.3768, 0.2711, 0.8416], ["O", 0.5033, 0.7837, 0.8563], ["O", 0.5857, 0.3857, 0.5096], ["O", 0.8236, 0.6447, 0.7484], ["Hf", 0.1412, 0.9159, 0.0294], ["Ba", 0.9808, 0.2765, 0.6217], ["O", 0.7307, 0.1649, 0.4038], ["Ba", 0.0914, 0.8218, 0.6095], ["O", 0.6335, 0.6898, 0.6266], ["O", 0.4671, 0.8005, 0.0828], ["Ba", 0.6298, 0.6112, 0.8461], ["Hf", 0.4092, 0.3966, 0.9339], ["O", 0.248, 0.4041, 0.0011], ["O", 0.4388, 0.9882, 0.6748], ["O", 0.6931, 0.1937, 0.0652], ["O", 0.7457, 0.7096, 0.2754], ["Hf", 0.2855, 0.4645, 0.1508], ["Hf", 0.4425, 0.0887, 0.5555], ["O", 0.7543, 0.8358, 0.4751], ["O", 0.4463, 0.2573, 0.0811], ["Hf", 0.8313, 0.6175, 0.1704], ["Ba", 0.0153, 0.536, 0.3927], ["Hf", 0.0965, 0.7031, 0.173], ["O", 0.7146, 0.5843, 0.0663], ["O", 0.5827, 0.4728, 0.3009], ["Hf", 0.0078, 0.0483, 0.8085], ["O", 0.2558, 0.1056, 0.2751], ["Ba", 0.047, 0.489, 0.9653], ["Ba", 0.6352, 0.9961, 0.3239], ["O", 0.3844, 0.514, 0.824], ["Ba", 0.2058, 0.2616, 0.4308], ["O", 0.0588, 0.471, 0.5831], ["Ba", 0.3435, 0.6919, 0.9483], ["Ba", 0.6306, 0.3984, 0.1085], ["O", 0.1767, 0.6663, 0.3255], ["O", 0.6236, 0.9761, 0.108], ["Ba", 0.6791, 0.0321, 0.7553], ["Ba", 0.8204, 0.2854, 0.9006], ["Hf", 0.8635, 0.811, 0.355], ["Ba", 0.4656, 0.8025, 0.5827], ["Ba", 0.8694, 0.2787, 0.2831], ["Ba", 0.1296, 0.217, 0.0448], ["O", 0.2767, 0.989, 0.0143], ["O", 0.8214, 0.3691, 0.4901], ["O", 0.8513, 0.4875, 0.2592], ["O", 0.4226, 0.5143, 0.0721], ["Ba", 0.3561, 0.9111, 0.2433], ["O", 0.0288, 0.0326, 0.6521], ["O", 0.4256, 0.2693, 0.3607], ["Hf", 0.4683, 0.4194, 0.3954], ["O", 0.8219, 0.8811, 0.6957], ["O", 0.7897, 0.195, 0.6472], ["O", 0.0148, 0.2043, 0.4051], ["O", 0.1525, 0.5515, 0.1454], ["Ba", 0.5401, 0.6583, 0.2079], ["O", 0.2656, 0.7016, 0.5562], ["O", 0.4217, 0.7341, 0.3722], ["O", 0.5317, 0.0344, 0.922], ["O", 0.035, 0.0253, 0.0844], ["Hf", 0.3702, 0.2042, 0.2249], ["O", 0.5727, 0.4049, 0.908], ["O", 0.9571, 0.6555, 0.0712], ["Hf", 0.9508, 0.5537, 0.6832], ["O", 0.0996, 0.1686, 0.8433], ["O", 0.0614, 0.6415, 0.753], ["O", 0.5724, 0.1724, 0.5987], ["O", 0.719, 0.8415, 0.9486], ["O", 0.3653, 0.4929, 0.506]]}, "structure_after_r2scan": {"lattice_angstrom": [[12.296, -0.076, -0.173], [-0.076, 12.222, 0.45], [-0.173, 0.45, 12.111]], "sites_fractional": [["O", 0.9246, 0.4266, 0.7778], ["Ba", 0.0691, 0.0142, 0.322], ["O", 0.8564, 0.0445, 0.8623], ["Hf", 0.5529, 0.8812, 0.9734], ["Ba", 0.3214, 0.0939, 0.8079], ["O", 0.4571, 0.9759, 0.4405], ["O", 0.8844, 0.641, 0.5362], ["Hf", 0.7676, 0.7334, 0.6171], ["O", 0.9947, 0.8624, 0.4664], ["O", 0.1759, 0.7525, 0.0322], ["O", 0.2559, 0.3234, 0.2091], ["O", 0.1324, 0.923, 0.851], ["O", 0.9652, 0.7008, 0.2799], ["Hf", 0.5501, 0.12, 0.0614], ["Ba", 0.722, 0.5371, 0.4297], ["Ba", 0.8639, 0.0138, 0.5385], ["O", 0.3539, 0.5133, 0.2999], ["Hf", 0.3176, 0.6309, 0.4216], ["Ba", 0.2427, 0.5054, 0.6915], ["Hf", 0.6999, 0.253, 0.5185], ["O", 0.8641, 0.9447, 0.2844], ["O", 0.1361, 0.8764, 0.1887], ["Ba", 0.8867, 0.7983, 0.8769], ["Ba", 0.5105, 0.3753, 0.6986], ["Ba", 0.8168, 0.9912, 0.073], ["O", 0.9597, 0.3129, 0.0564], ["O", 0.4853, 0.0891, 0.214], ["O", 0.2936, 0.1543, 0.5746], ["O", 0.3567, 0.3029, 0.8244], ["O", 0.5018, 0.7997, 0.8431], ["O", 0.5907, 0.3875, 0.5072], ["O", 0.8381, 0.6493, 0.7543], ["Hf", 0.1595, 0.9221, 0.0203], ["Ba", 0.9777, 0.2714, 0.6236], ["O", 0.7243, 0.1521, 0.4049], ["Ba", 0.1219, 0.8304, 0.6389], ["O", 0.6296, 0.658, 0.6285], ["O", 0.4499, 0.799, 0.0719], ["Ba", 0.6244, 0.6205, 0.8573], ["Hf", 0.4063, 0.4036, 0.9382], ["O", 0.2385, 0.4292, 0.992], ["O", 0.4418, 0.9918, 0.6738], ["O", 0.6939, 0.1876, 0.0663], ["O", 0.7491, 0.716, 0.2706], ["Hf", 0.2789, 0.4745, 0.1498], ["Hf", 0.4342, 0.0914, 0.5428], ["O", 0.7512, 0.8273, 0.4689], ["O", 0.4405, 0.2584, 0.0729], ["Hf", 0.8313, 0.6333, 0.165], ["Ba", 0.0201, 0.523, 0.3855], ["Hf", 0.1005, 0.7126, 0.1782], ["O", 0.7139, 0.5915, 0.0619], ["O", 0.5747, 0.4607, 0.2909], ["Hf", 0.0136, 0.047, 0.8303], ["O", 0.2579, 0.1016, 0.2728], ["Ba", 0.03, 0.5051, 0.9739], ["Ba", 0.6368, 0.9771, 0.3304], ["O", 0.406, 0.5328, 0.8244], ["Ba", 0.2043, 0.2735, 0.4312], ["O", 0.058, 0.47, 0.5848], ["Ba", 0.3359, 0.6967, 0.9247], ["Ba", 0.6436, 0.396, 0.1096], ["O", 0.1917, 0.6793, 0.3256], ["O", 0.6111, 0.9696, 0.1105], ["Ba", 0.6598, 0.0317, 0.7507], ["Ba", 0.8398, 0.2659, 0.8987], ["Hf", 0.8758, 0.803, 0.3687], ["Ba", 0.4693, 0.7997, 0.5971], ["Ba", 0.8707, 0.2736, 0.2762], ["Ba", 0.1422, 0.2245, 0.0312], ["O", 0.2826, 0.019, 0.0253], ["O", 0.8205, 0.3585, 0.4724], ["O", 0.8517, 0.4918, 0.247], ["O", 0.4207, 0.5177, 0.0709], ["Ba", 0.3555, 0.9081, 0.2445], ["O", 0.0167, 0.0232, 0.6706], ["O", 0.4227, 0.2565, 0.3748], ["Hf", 0.4654, 0.4109, 0.3969], ["O", 0.7741, 0.8702, 0.6924], ["O", 0.7827, 0.1912, 0.6488], ["O", 0.0189, 0.2024, 0.4035], ["O", 0.1376, 0.5486, 0.1633], ["Ba", 0.5371, 0.6567, 0.2033], ["O", 0.2812, 0.6918, 0.5663], ["O", 0.4364, 0.7261, 0.3786], ["O", 0.5223, 0.0458, 0.9185], ["O", 0.0326, 0.0223, 0.0139], ["Hf", 0.3734, 0.2018, 0.2284], ["O", 0.5701, 0.4003, 0.9097], ["O", 0.957, 0.6865, 0.0675], ["Hf", 0.9586, 0.5568, 0.6819], ["O", 0.0595, 0.1978, 0.8302], ["O", 0.0784, 0.633, 0.7541], ["O", 0.5603, 0.1801, 0.5959], ["O", 0.7061, 0.8384, 0.9605], ["O", 0.3698, 0.4784, 0.5132]]}, "run_times": ["r²SCAN and HSE06 on the channel's crystal in our DFT code (4 atoms): 11 s on 16 vCPUs (Intel Xeon).", "melt, quench and vibrations of the glass with PET-MAD, 6 runs (96 atoms): 1,616 to 1,726 s each on 4 vCPUs (AMD EPYC).", "r²SCAN relaxation of the glass in our DFT code, 6 runs (96 atoms): 256 to 1,363 s each on 16 vCPUs (AMD EPYC, Intel Xeon).", "levels of the glass in our DFT code, once with HSE06 and twice with dielectric-dependent PBE0, 6 runs (96 atoms): 517 to 951 s each on 16 vCPUs (AMD EPYC).", "melt and quench of the insulator on the channel with PET-MAD, 10 runs (273 atoms): 573 to 1,420 s each on 16 vCPUs (AMD EPYC, Intel Xeon).", "r²SCAN relaxation of the stack in our DFT code, 10 runs (363 atoms): 571 to 1,676 s each on 16 vCPUs (AMD EPYC, Intel Xeon)."]}